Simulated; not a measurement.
{"formula": "HfNiIrGa", "space_group": "I-4m2", "property": "electric field gradients and quadrupole couplings", "method": {"name": "r²SCAN", "program": "our DFT code", "known_error": "These runs use's own PAW data, which differ from the ground state's."}, "notes": ["The gradients are for atoms at rest. Vzz is the tensor's principal value of largest size. A coupling is the size of eQVzz/h, for the isotope's tabulated quadrupole moment Q (Stone, IAEA, INDC(NDS)-0833, 2021).", "Spin–orbit coupling is left out, which can move the gradients at and beside Hf and Ir. In our tests it moved some heavy elements' by next to nothing, and Bi's in Bi₂Se₃ by over half."], "caution": "Some of these results are doubtful; see the notes after them.", "structure": {"cell": {"a": 4.023, "c": 7.292}, "sites": [["Hf", "2a", 0, 0, 0], ["Ni", "2c", 0, 0.5, 0.25], ["Ir", "2d", 0, 0.5, 0.75], ["Ga", "2b", 0, 0, 0.5]], "relaxed_in": "r²SCAN", "starting_structure": "a calculated one from the Alexandria database"}, "values": {"sites": {"Hf": {"Vzz_1e21_V_per_m2": -4.4, "asymmetry": 0.0, "isotope": "177Hf", "quadrupole_coupling_size_MHz": 359, "highest_NQR_line_MHz": 76.9}, "Ni": {"Vzz_1e21_V_per_m2": -5.37, "asymmetry": 0.0, "isotope": "61Ni", "quadrupole_coupling_size_MHz": 21.0, "highest_NQR_line_MHz": 10.5}, "Ir": {"Vzz_1e21_V_per_m2": -12.1, "asymmetry": 0.0, "Vzz_axis": "along c", "isotope": "191Ir", "quadrupole_coupling_size_MHz": 239, "highest_NQR_line_MHz": 120}, "Ga": {"Vzz_1e21_V_per_m2": 3.07, "asymmetry": 0.0, "isotope": "69Ga", "quadrupole_coupling_size_MHz": 12.7, "highest_NQR_line_MHz": 6.34}}}, "ground_state": {"method": "r²SCAN", "program": "our DFT code", "energy_above_hull_meV_per_atom": 55, "magnetic_order": "none"}, "notes_on_the_results": {"notes": ["By Löwdin's projections in our DFT code, Ir's d orbitals hold 8.04 electrons, and dxy + dx²−y² − (dxz + dyz)/2 − dz² is 0.00, with z along the axis of Vzz. These counts move charge from anions to cations, so they compare only between sites with like neighbours, and to about 0.03 electron. A positive imbalance makes Vzz more positive, but uneven p orbitals, which aren't counted, often outweigh it.", "The gradient at Ir is less sure than the known error says.", "The gradient at Ni is less sure than the known error says. In our repeats of gradients over 0.3 × 10²¹ V/m² that passed our other checks, our DFT code's and VASP's sizes differed by over a quarter at 17 of 48 sites of Ni, against 4% of the sites of most other elements.", "At Hf, Ni and Ga, a coarser mesh of k-points may change the gradient by up to a quarter, or by 0.04 × 10²¹ V/m² where it is small."]}, "run_times": {"this_property": ["Our DFT code, r²SCAN single point with electric field gradients (4 atoms, 18,000 k-points): 2.2 min on 4 vCPUs (Intel Xeon).", "Our DFT code, r²SCAN single point with electric field gradients on a coarser k-mesh as a check (4 atoms, 6,400 k-points): 52 s on 4 vCPUs (Intel Xeon).", "Our DFT code, r²SCAN single point (4 atoms, 3,456 k-points): 53 s on 4 vCPUs (AMD EPYC).", "Together these used 16 vCPU-minutes."]}}